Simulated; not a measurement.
{"formula": "Ni", "space_group": "Fm-3m", "property": "relaxed structure and ground state", "method": {"name": "rev-vdW-DF2", "program": "VASP 6.6.1", "in_general": "The crystal is relaxed with density functional theory in VASP, a plane-wave PAW code, using rev-vdW-DF2, a nonlocal van der Waals functional, with spin. DFT starts from a learned potential's guess (PET-MAD or PET-OMat) where that lies near the starting structure, and from the starting structure too where the guess goes far. A few collinear magnetic orders are tried wherever a moment survives, and the relaxation keeps the starting symmetry unless such an order lowers it. All this is at 0 K, for perfectly ordered crystals, without zero-point energy, spin–orbit coupling or a Hubbard U. VASP gives the energies, forces and stresses, and our own optimiser moves the atoms and the cell, with the stress corrected for the finite cutoff.", "caveats": ["This functional's exchange is a GGA's, which makes a magnetic insulator's gap far too narrow, or closes it. In our test rev-vdW-DF2 gave NiCl₂ 1.0 eV, where HSE06 gave 4.2."]}, "notes": ["This functional's exchange is a GGA's, which makes a magnetic insulator's gap far too narrow, or closes it. In our test rev-vdW-DF2 gave NiCl₂ 1.0 eV, where HSE06 gave 4.2."], "structure": {"cell": {"a": 3.494}, "sites": [["Ni", "4a", 0, 0, 0]], "relaxed_in": "rev-vdW-DF2", "starting_structure": "a measured one from the Crystallography Open Database", "before_relaxation": {"space_group": "Fm-3m", "cell": {"a": 3.524}, "sites": [["Ni", "4a", 0, 0, 0]]}}, "values": {"volume_Å3_per_atom": 10.66, "density_g_per_cm3": 9.14, "formation_energy_eV_per_atom": 0.0, "band_gap_eV": 0.0, "magnetic_order": "ferromagnetic", "net_spin_moment_μB_per_formula_unit": 0.6, "largest_atomic_spin_moment_μB": 0.64}, "measured": ["Measured at 293 K: a = 3.524 Å (Suh et al., Journal of Materials Science, 1988; COD 9013024). The relaxed volume is 2.5% smaller."], "notes_on_the_results": {"notes": ["Relaxed Ni: space group Fm-3m, 1 atom in the primitive cell, 10.66 Å³ per atom, 9.14 g/cm³", "Neighbours: Ni has 12 Ni at 2.47 Å [cuboctahedron].", "Formation energy: 0.000 eV per atom, from ferromagnetic fcc Ni (space group Fm-3m).", "Magnetism: ferromagnetic, with a net moment of 0.60 μB per formula unit (μ₀M = 0.660 T). The moments within atomic spheres, whose radii are about 0.4 of each atom's shortest bond and so grow with it, are Ni 0.64 μB.", "This is the lowest state found from eight collinear starts. On the structure relaxed from parallel spins, rougher runs with fewer k-points give the states these energies in meV per Ni, by the share of Ni–Ni pairs that are opposed: parallel, 0; 1/4 at 2.47 Å (0.5 μB on Ni), +45; no moments, +53; half at 2.47 Å (0.2 μB on Ni), +56. With each relaxed and with the full k-points, the best other state lies 56 meV per Ni higher. An order that turns over less often, as with two layers up and two down, or unevenly, as with one spin in four, lies closer to parallel spins, at +45 meV per Ni in the rougher runs, but isn't counted as the best other state. The list leaves out further states, from +57 up.", "Band gap (rev-vdW-DF2): none, so it is a metal. The density of states at the Fermi level, averaged over about 0.1 eV, is 1.71 per eV per atom. Its spin polarisation is 80%, in favour of the minority spin."]}, "run_times": {"this_calculation": ["VASP, rev-vdW-DF2 single point, 10 runs (light settings): from 9 s (1 atom, 432 k-points, spin-polarised) to 93 s (4 atoms, 1,024 k-points, spin-polarised) on 16 vCPUs, summing to 7.0 min.", "The learned potential PET-OMat, finite-difference Hessian to precondition DFT's relaxation, 3 runs (1 atom): 10 to 12 s each on 4 vCPUs (Intel Xeon), summing to 33 s.", "VASP, rev-vdW-DF2 relaxation, 3 runs (1 atom, 3 steps): from 49 s (21×21×21 k-mesh) to 71 s (21×21×21 k-mesh, spin-polarised) on 16 vCPUs, summing to 3.0 min.", "VASP, rev-vdW-DF2 single point with band energies (1 atom, 21×21×21 k-mesh, bands at 298 k-points, spin-polarised): 36 s on 16 vCPUs (Intel Xeon).", "Together these used 2.9 vCPU-hours."]}}